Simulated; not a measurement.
{"fragment": "SiHCl2", "formula": "SiHCl2", "covered_by": "SiCl*, 6 in the cell, or 5.4 a nm²", "face": "CoSi₂(111)", "about": "Part of a network of reactions for the thermal atomic layer deposition of CoSi2 on itself. The slab was cut from the crystal at rev-vdW-DF2's lattice (a = 5.349 Å), and is 10.7 Å thick, with its lowest 50% of atoms held and Si outermost. In rev-vdW-DF2 it had the lowest surface energy of 18 endings of 9 low-index faces that aren't polar, each in its smallest cell, at chemical potentials midway between those of the film's equilibria with its two neighbouring solids. In rev-vdW-DF2's tests of this slab with Cl, CO and an adatom, a finer k-mesh than the energies' moved an energy of adsorption by up to 0.02 eV (1.6%), a wider cell (where the site was the same) by 0.01 eV (1.2%), and more held layers by 0.09 eV (7.5%), where the percentages are of those energies' mean size.", "method": "Plane-wave PAW DFT in our DFT code. rev-vdW-DF2 made the structures and vibrations, from starts that learned potentials proposed, and r²SCAN+rVV10, optB88-vdW and RPBE are single points on those structures. optB88-vdW is close kin to rev-vdW-DF2, so their agreement shows little. RPBE has no dispersion, so it binds large fragments too weakly, to the slab and to each other. A star marks what is adsorbed. Energies are electronic, with no zero-point energy unless they say so. PET-MAD ran with D3 dispersion. The slab is Co36Si72, with its lowest 54 atoms held, in a cell of 1.12 nm² by 27.5 Å, with a dipole correction. Its k-mesh is 2×2 shifted for structures and 3×3 shifted for energies, which are extrapolated from a Gaussian smearing of 0.2 eV. Each energy had a search for lower electronic states. rev-vdW-DF2's also tested for a magnet, and the other methods have spin only where it found one. In a bond or a structure the slab's atoms are marked (s) and the layer's (l), and z is from the slab's highest atom under the layer alone. Atoms count as bonded within 1.22 times the sum of their covalent radii plus 0.1 Å, and hollows of different stacking aren't told apart. Wavenumbers are with the slab held still, so by the reduced mass the stretch of a bond to one of its atoms is too low, by up to about half where that atom is much the lighter. The layer is held still too, so the stretch of a heavy atom's bond to one of its light atoms can be several times too low. The layer's copies are spectators, and whatever the equation names is added to them. Every structure has that same count, which stay whole on the slab but are arranged anew, and its energy is taken against the layer alone, as its own search arranged it, which needn't be the lowest way. What is added can squeeze the spectators into the rest of a small cell, which can cost more than on a wide face at this coverage. Only a metal atom that is added, bare or in a complex, may bond to spectators, and not if one of its ligands is their like. Any other bond to one counts as another species, and so as another step. Whether such a layer would form, or last at a process's temperature, isn't tested here.", "the_layer_alone_in_rev-vdW-DF2": {"copies_by_their_bonds": {"Si to 1 Co and 2 Si": 6}, "contacts_of_bonding_length_between_copies": {"Si–Si": 6}}, "known_errors": ["Against 9 binding energies of H, O and small molecules on Ru, Rh and Ir, derived from measurements, the mean absolute error was 0.33 eV (29% of the mean size) in rev-vdW-DF2, 0.49 (43%) in r²SCAN+rVV10, 0.33 (29%) in optB88-vdW and 0.29 (25%) in RPBE. In rev-vdW-DF2, all of them were too strong. RPBE's error is mostly that of NH₃ and two alkanes, which it binds too weakly or not at all. In rev-vdW-DF2, 7 differences between them of over 0.2 eV (0.61 on average) were 25% off, and 100% had the right sign. So rev-vdW-DF2 missed our pass mark (0.2 eV and 25%, with differences under 50% off and 85% right in sign). Trends between faces are barely tested. No measured case had a halogen, a precursor or a large ligand, or was on Mo or a compound.", "That check is of clean faces. Among spectators only two values were checked, water's binding among O on Ru and CO's barrier to burning among O on Rh (with 0.44 of a layer, against the measured 0.5), and the mean absolute error was 0.18 eV (20% of the mean size) in rev-vdW-DF2, 0.33 (37%) in r²SCAN+rVV10, 0.18 (21%) in optB88-vdW and 0.27 (30%) in RPBE. These are too few for a pass.", "A lower arrangement may exist. A fragment that is no step's reactant has seldom had such a start.", "Of 161 random states and tops on covered faces, a search twice as long from another seed found one lower by over 0.1 eV for 29 (18%), by 1.12 eV at most, and only a higher one for 25. It found one for 1 of the 2 that had none.", "In 14 random cases with no spin in the narrower cells, VASP's r²SCAN+rVV10 gave the saddles' heights over their two ends within 0.008 eV of this program's on average (1.0% of their mean size), and 0.04 eV at worst."], "search": "The learned potential PET-MAD relaxed 56 starts, and then 32 changes to the lowest. Some were set aside, as it bonded to a spectator (5 starts); a spectator broke up (3 starts); one of the slab's atoms left its site (1 start); it broke up (1 start). Another learned potential relaxed the lowest again. DFT relaxed 3 of the proposed structures.", "reaction": "2 HCl(g) + SiH4(g) → SiHCl2* + 2.5 H2(g)", "its_energy_eV": {"covered": {"rev-vdW-DF2": -2.22, "r²SCAN+rVV10": -2.3, "optB88-vdW": -2.37, "RPBE": -0.98, "range": "1.39 eV, 71% of their mean size (0.15 eV without RPBE)", "signs": "agree"}, "clean": {"rev-vdW-DF2": -2.63, "r²SCAN+rVV10": -2.8, "optB88-vdW": -2.65, "RPBE": -1.74}}, "rise_from_the_clean_face_eV": {"rev-vdW-DF2": 0.41, "r²SCAN+rVV10": 0.51, "optB88-vdW": 0.28, "RPBE": 0.75, "range": "0.47 eV, 96% of their mean size (0.23 eV without RPBE)", "signs": "agree"}, "in_rev-vdW-DF2": {"bonded": "Si to 1 Si", "bonded_on_the_clean_face": "Si to 1 Co and 2 Si", "bonds_to_the_slab_Å": {"Si2–Si(s)": [2.37]}, "own_bonds_Å": {"Cl1–Si2": 2.08, "Si2–H3": 1.49, "Si2–Cl4": 2.08}, "bader_charge_e": -0.18, "bader_charges_e": {"Cl1": -0.74, "Si2": 1.94, "H3": -0.63, "Cl4": -0.74}, "work_function_eV": {"the_layer_alone": 4.97, "with_it": 5.2}, "wavenumbers_cm-1": "44 73 77 102 107 190 269 473 509 721 723 2109", "to_the_nearest_spectators_Å": ["Si2–Cl(l) 3.65", "Cl1–Cl(l) 3.70", "Cl4–Cl(l) 3.70"], "structure_Å": "Cl1 0.00 0.00 3.39; Si2 -1.15 1.28 2.21; H3 -2.42 0.55 1.95; Cl4 -1.68 2.92 3.39; Si(s) -0.25 1.80 0.08; Cl(l) 1.83 2.99 3.47; Cl(l) 3.70 -0.21 3.34; Cl(l) -0.02 6.23 3.34"}, "run_times": ["a search for a fragment's layers with the learned potential PET-MAD (144 atoms): 2,757 s on 16 vCPUs (AMD EPYC).", "anneals by molecular dynamics, and relaxations with a learned potential, and not DFT (120 atoms): 123 s on one shared H100.", "relaxations with a learned potential, and not DFT, 2 runs (120 to 124 atoms): 1 to 2 s each on one shared H100.", "rev-vdW-DF2 relaxation of a slab in our DFT code, 6 runs (120 to 124 atoms): 65 to 135 s each on 16 vCPUs (AMD EPYC, Intel Xeon).", "rev-vdW-DF2 single point on a slab in our DFT code, with a search for lower electronic states, 4 runs (120 to 124 atoms): 75 to 681 s each on 16 vCPUs (AMD EPYC, Intel Xeon).", "a search for a fragment's poses with the learned potential PET-MAD (112 atoms): 625 s on 16 vCPUs (AMD EPYC).", "a search for a fragment's poses among spectators with the learned potential PET-MAD (124 atoms): 395 s on 16 vCPUs (AMD EPYC).", "r²SCAN+rVV10 single point on a slab in our DFT code, with a search for lower electronic states, 2 runs (120 to 124 atoms): 157 to 514 s each on 16 vCPUs (AMD EPYC, Intel Xeon).", "optB88-vdW single point on a slab in our DFT code, with a search for lower electronic states, 2 runs (120 to 124 atoms): 75 to 83 s each on 16 vCPUs (AMD EPYC).", "RPBE single point on a slab in our DFT code, with a search for lower electronic states, 2 runs (120 to 124 atoms): 45 to 60 s each on 16 vCPUs (AMD EPYC).", "rev-vdW-DF2 force constants of an adsorbate by finite differences in our DFT code (124 atoms): 774 s on 16 vCPUs (Intel Xeon)."]}